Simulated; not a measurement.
{"formula": "Cs4PCl", "space_group": "R-3m", "property": "effective masses", "method": {"name": "r²SCAN+rVV10 without spin–orbit coupling or phonons, as the bare bands' conductivity masses, averaged over each edge's carriers at 300 K", "program": "The DFT code and BoltzTraP2 26.3.1"}, "notes": ["A carrier's mass is the harmonic mean over directions.", "The distance to the next band is the least at one k-point, among the states within 0.1 eV of the edge.", "Values are capped at 50 mₑ. A heavier mass is only rough, and the interpolation's noise can make it far too light.", "Coordinates of k are in the reciprocal axes of the conventional cell."], "caution": "Some of these results are doubtful; see the notes after them.", "structure": {"cell": {"a": 6.038, "c": 26.945}, "sites": [["Cs", "6c", 0, 0, 0.1225], ["Cs", "6c", 0, 0, 0.3672], ["P", "3a", 0, 0, 0], ["Cl", "3b", 0, 0, 0.5]], "relaxed_in": "r²SCAN+rVV10", "starting_structure": "a calculated one from the Alexandria database"}, "values": {"electron_mass_mₑ": 0.27, "electron_masses_by_direction_mₑ": {"in the ab plane": 0.33, "along c": 0.2}, "electron_density_of_states_mass_mₑ": 0.26, "effective_density_of_conduction_states_at_300_K_per_cm3": 3.4e+18, "conduction_bottom_at": "Γ", "distance_to_the_next_conduction_band_eV": 1.1, "hole_mass_mₑ": 2.9, "hole_masses_by_direction_mₑ": {"in the ab plane": 2.0, "along c": "over 50"}, "hole_density_of_states_mass_mₑ": 7.8, "effective_density_of_valence_states_at_300_K_per_cm3": 5.4e+20, "valence_top_at": "zone-boundary point k = (0.5, 0, 0.5)", "distance_to_the_next_valence_band_eV": 0.11}, "ground_state": {"method": "r²SCAN+rVV10", "program": "dft", "energy_above_hull_meV_per_atom": 58, "magnetic_order": "none"}, "notes_on_the_results": {"notes": ["Holes, whose edge lies at the zone-boundary point k = (0.5, 0, 0.5): 1.96 mₑ in the ab plane and 190 along c, with a harmonic mean of 2.93. Their density-of-states mass, with all bands and valleys, is 7.78 mₑ. At the edge's own wavevector, the next band lies 0.17 eV lower. Among the states within 0.1 eV of the edge, that vertical distance falls to about 0.11 eV.", "The gap of these bands, 0.17 eV, is well under HSE06's with spin–orbit coupling, 0.49, so a light band's mass is probably too light.", "The remaining notes are on the crystal's structure and ground state.", "The crystal's relaxation began in space group C2/m with 6 atoms in the primitive cell, and ended within 0.03 Å of the higher symmetry of space group R-3m.", "In r²SCAN+rVV10, a gap as narrow as this crystal's is often half the real one, or less."], "on_the_method": {"known_error": "These bands' gap is far from HSE06's, which our tests don't cover, and a light band's mass can then be off by a factor of two or more."}}, "run_times": {"this_property": ["r²SCAN+rVV10 single point with band energies (6 atoms, 75 k-points, bands at 57 k-points): 14 s on 4 vCPUs (Intel Xeon).", "r²SCAN+rVV10 single point with band energies, 5 runs (6 atoms, 75 k-points): from 5 s (bands at 139 k-points) to 17 s (bands at 320 k-points) on 16 vCPUs, summing to 55 s.", "BoltzTraP2, band interpolation and Boltzmann transport (6 atoms, 4 bands, 710 irreducible k-points): 26 s on 4 vCPUs (AMD EPYC).", "Together these used 17 vCPU-minutes."]}}